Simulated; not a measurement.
{"formula": "C25H35NO4", "space_group": "P1", "property": "effective masses", "method": {"name": "r²SCAN+rVV10 without spin–orbit coupling or phonons, as the bare bands' conductivity masses, averaged over each edge's carriers at 300 K", "program": "The DFT code and BoltzTraP2 26.3.1"}, "notes": ["A carrier's mass is the harmonic mean over directions.", "The distance to the next band is the least at one k-point, among the states within 0.1 eV of the edge.", "A density-of-states mass gives the effective density of states at 300 K, and can lie under the conductivity mass where a band isn't parabolic.", "Values are capped at 50 mₑ. A heavier mass is only rough, and the interpolation's noise can make it far too light.", "Coordinates of k are in the reciprocal axes of the conventional cell.", "The remaining notes are on the crystal's structure and ground state.", "In a crystal of molecules, the gap in r²SCAN+rVV10 was typically 35 to 45% narrower than by G₀W₀ in our tests."], "values": {"electron_mass_mₑ": 13, "electron_masses_by_direction_mₑ": {"along b": 4.6, "at 13° from the normal to the ab plane": "over 50", "at 21° from a": "over 50"}, "electron_density_of_states_mass_mₑ": 12, "effective_density_of_conduction_states_at_300_K_per_cm3": 1e+21, "conduction_bottom_at": "zone-boundary point k = (0, 0.5, −0.5)", "distance_to_the_next_conduction_band_eV": 0.26, "hole_mass_mₑ": 7.5, "hole_masses_by_direction_mₑ": {"at 2° from b": 3.0, "at 18° from the normal to the bc plane": 16, "normal to the ab plane": "over 50"}, "hole_density_of_states_mass_mₑ": 7.2, "effective_density_of_valence_states_at_300_K_per_cm3": 4.8e+20, "valence_top_at": "zone-boundary point k = (0, 0.5, −0.5)", "distance_to_the_next_valence_band_eV": 0.85}, "structure": {"cell": {"a": 7.763, "b": 7.785, "c": 9.89, "alpha": 91.95, "beta": 106.73, "gamma": 106.75}, "sites": [["C", "1a", 0, 0, 0], ["C", "1a", 0.0046, 0.0072, 0.1529], ["C", "1a", -0.0003, 0.026, 0.4339], ["C", "1a", 0.0232, 0.6363, 0.6418], ["C", "1a", 0.1345, 0.1498, 0.2535], ["C", "1a", 0.1327, 0.1581, 0.3936], ["C", "1a", 0.1085, 0.5339, 0.5577], ["C", "1a", 0.1301, 0.8963, 0.97], ["C", "1a", 0.1815, 0.7697, 0.7616], ["C", "1a", 0.2318, 0.6903, 0.1081], ["C", "1a", 0.2549, 0.6601, 0.502], ["C", "1a", 0.3378, 0.9775, 0.0577], ["C", "1a", 0.3376, 0.891, 0.7116], ["C", "1a", 0.3851, 0.2793, 0.9653], ["C", "1a", 0.3908, 0.8498, 0.1369], ["C", "1a", 0.4164, 0.7857, 0.6241], ["C", "1a", 0.5737, 0.4122, 0.9672], ["C", "1a", 0.5614, 0.9145, 0.5685], ["C", "1a", 0.6448, 0.2091, 0.1341], ["C", "1a", 0.7044, 0.4085, 0.1156], ["C", "1a", 0.6871, 0.4219, 0.5716], ["C", "1a", 0.8693, 0.509, 0.6943], ["C", "1a", 0.876, 0.8718, 0.1945], ["C", "1a", 0.8731, 0.8817, 0.334], ["C", "1a", 0.9355, 0.3643, 0.7752], ["H", "1a", -0.0046, 0.0348, 0.5425], ["H", "1a", -0.0041, 0.4412, 0.4698], ["H", "1a", 0.051, 0.1381, 0.9754], ["H", "1a", 0.066, 0.4232, 0.863], ["H", "1a", 0.1766, 0.4495, 0.6272], ["H", "1a", 0.2328, 0.2582, 0.2221], ["H", "1a", 0.2336, 0.2701, 0.4706], ["H", "1a", 0.1885, 0.7421, 0.4287], ["H", "1a", 0.2429, 0.6953, 0.8443], ["H", "1a", 0.2796, 0.9837, 0.6455], ["H", "1a", 0.3106, 0.3477, 1.0161], ["H", "1a", 0.2925, 0.2151, 0.8592], ["H", "1a", 0.3096, 0.5826, 0.4397], ["H", "1a", 0.4522, 0.9728, 0.8041], ["H", "1a", 0.4859, 0.7018, 0.6939], ["H", "1a", 0.5282, 0.861, 0.209], ["H", "1a", 0.4922, -0.0117, 0.4892], ["H", "1a", 0.5626, 0.5463, 0.9473], ["H", "1a", 0.5762, 0.3399, 0.6113], ["H", "1a", 0.6304, 0.8406, 0.5167], ["H", "1a", 0.6243, 0.3637, 0.8856], ["H", "1a", 0.6656, 0.184, 0.245], ["H", "1a", 0.634, 0.5238, 0.515], ["H", "1a", 0.6748, 0.4865, 0.1955], ["H", "1a", 0.6703, 1.0145, 0.6533], ["H", "1a", 0.7191, 0.1344, 0.0888], ["H", "1a", 0.7075, 0.332, 0.4944], ["H", "1a", 0.7709, 0.7759, 0.3646], ["H", "1a", 0.7755, 0.7625, 0.1153], ["H", "1a", 0.8545, 0.4616, 0.1261], ["H", "1a", 0.8216, 0.8866, 0.8176], ["H", "1a", 0.8295, 0.2875, 0.8213], ["H", "1a", 0.8365, 0.5927, 0.7686], ["H", "1a", 0.9583, 0.2673, 0.7049], ["H", "1a", 0.9552, 0.7188, 0.5703], ["O", "1a", 0.0762, 0.7196, 0.0105], ["O", "1a", 0.0973, 0.8849, 0.8227], ["O", "1a", 0.2142, 0.5436, 0.1507], ["O", "1a", 0.8122, 0.9139, 0.9109], ["N", "1a", 0.4425, 0.1437, 0.0526]], "relaxed_in": "r²SCAN+rVV10", "starting_structure": "a measured one from the Crystallography Open Database"}, "ground_state": {"method": "r²SCAN+rVV10", "program": "dft", "energy_above_hull_meV_per_atom": 133, "magnetic_order": "none"}, "notes_on_the_results": {"notes": ["Electrons, whose edge lies at the zone-boundary point k = (0, 0.5, −0.5): 4.59 mₑ along b, 210 at 13° from the normal to the ab plane and 490 at 21° from a, with a harmonic mean of 13.4. Their density-of-states mass, with all bands and valleys, is 11.8 mₑ. At the edge's own wavevector, the next band lies 0.33 eV higher. Among the states within 0.1 eV of the edge, that vertical distance falls to about 0.26 eV.", "Holes, whose edge lies at the zone-boundary point k = (0, 0.5, −0.5): 2.98 mₑ at 2° from b, 16.3 at 18° from the normal to the bc plane and 540 normal to the ab plane, with a harmonic mean of 7.51. Their density-of-states mass, with all bands and valleys, is 7.16 mₑ. At the edge's own wavevector, the next band lies 1.02 eV lower. Among the states within 0.1 eV of the edge, that vertical distance falls to about 0.85 eV.", "The remaining notes are on the crystal's structure and ground state.", "Its volume ends 8% smaller than in the measured structure from which it began. The calculation leaves out thermal and zero-point expansion."], "on_the_method": {"known_error": "We have no test on crystals of molecules or on bands as narrow as its electrons' and holes', whose masses depend strongly on the functional, and whose real carriers often hop as small polarons."}}, "run_times": {"this_property": ["r²SCAN+rVV10 single point with band energies, 5 runs (65 atoms, 18 k-points): from 15 s (bands at 1 k-point) to 2.1 min (bands at 320 k-points) on 16 vCPUs, summing to 4.9 min.", "BoltzTraP2, band interpolation and Boltzmann transport (65 atoms, 4 bands, 252 irreducible k-points): 3 s on 4 vCPUs (AMD EPYC).", "Together these used 79 vCPU-minutes."]}}